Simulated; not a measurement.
{"formula": "YbCuAl2", "space_group": "R-3m", "property": "shifts of the vibrations at Γ with pressure", "method": {"name": "harmonic modes at Γ, from force constants by perturbation theory in r²SCAN, in cells with 2% less and more volume, with the shape and atoms relaxed", "program": "The DFT code, with our own scripts for the modes and their slopes", "known_error": "In our only test on a metal, Sb, the slope was nearly twice the measured one, while in 14 insulators without moments, half of 62 measured slopes, all under 10 cm⁻¹ per GPa, were met within 0.4."}, "notes": ["A Grüneisen parameter is −d ln ν/d ln V, and a slope is that times the frequency over the bulk modulus, both at zero pressure and 0 K.", "In our tests, two codes' Grüneisen parameters differed by up to 0.15 for lines above 170 cm⁻¹, and mostly by up to 0.4 for those from 90 to 150, and none under 90 was compared. For a line near 90 cm⁻¹ that pressure softens fast, they were −5.9 and −4.4.", "In our tests on 20 non-magnetic metals in r²SCAN, 1.5 times the k-points along each axis changed the highest line's Grüneisen parameter by 3% or less in 18, and by 10 and 14% in the other two.", "The k-points can move a metal's low modes far: in our tests a denser mesh raised one by half in one metal, and made a large imaginary one real in another.", "The values leave out spin–orbit coupling.", "The remaining notes are on the crystal's structure and ground state.", "r²SCAN binds trivalent Yb too weakly, by about 0.6 eV for each Yb atom beyond its usual error, and divalent YbCl₂ by 0.4, in our tests against measurement. It also puts Yb's filled 4f levels too high, which narrows the gap of a compound of divalent Yb or closes it."], "caution": "Some of these results are doubtful; see the notes after them.", "values": {"highest_mode_slope_cm-1_per_GPa": 8.8, "highest_mode_gruneisen_parameter": 1.75, "least_gruneisen_parameter_of_modes_from_50_cm-1": 0.65, "modes": [{"frequency_cm-1": 82, "symmetry": "Eu", "allowed_in": "infrared", "gruneisen_parameter": 1.7, "slope_cm-1_per_GPa": 1.7, "kinetic_energy_and_motion": "Yb 93%"}, {"frequency_cm-1": 85, "symmetry": "A2u", "allowed_in": "infrared", "gruneisen_parameter": 1.4, "slope_cm-1_per_GPa": 1.4, "kinetic_energy_and_motion": "Yb 93%"}, {"frequency_cm-1": 86, "symmetry": "Eg", "allowed_in": "Raman", "gruneisen_parameter": 1.0, "slope_cm-1_per_GPa": 1.0, "kinetic_energy_and_motion": "Yb 48%, Cu 40%"}, {"frequency_cm-1": 96, "symmetry": "Eg", "allowed_in": "Raman", "gruneisen_parameter": 1.5, "slope_cm-1_per_GPa": 1.7, "kinetic_energy_and_motion": "Cu 50%, Yb 43%"}, {"frequency_cm-1": 99, "symmetry": "A1g", "allowed_in": "Raman", "gruneisen_parameter": 1.4, "slope_cm-1_per_GPa": 1.6, "kinetic_energy_and_motion": "Yb 100%"}, {"frequency_cm-1": 117, "symmetry": "Eu", "allowed_in": "infrared", "gruneisen_parameter": 2.2, "slope_cm-1_per_GPa": 3.1, "kinetic_energy_and_motion": "Cu 75%, Yb 23%"}, {"frequency_cm-1": 123, "symmetry": "Eu", "allowed_in": "infrared", "gruneisen_parameter": 1.9, "slope_cm-1_per_GPa": 2.8, "kinetic_energy_and_motion": "Cu 81%, Yb 16%"}, {"frequency_cm-1": 127, "symmetry": "A2u", "allowed_in": "infrared", "gruneisen_parameter": 1.9, "slope_cm-1_per_GPa": 2.8, "kinetic_energy_and_motion": "Cu 54%, Yb 39%"}, {"frequency_cm-1": 151, "symmetry": "A2u", "allowed_in": "infrared", "gruneisen_parameter": 2.3, "slope_cm-1_per_GPa": 4.1, "kinetic_energy_and_motion": "Cu 86%"}, {"frequency_cm-1": 175, "symmetry": "Eg", "allowed_in": "Raman", "gruneisen_parameter": 1.52, "slope_cm-1_per_GPa": 3.2, "kinetic_energy_and_motion": "Al 91%"}, {"frequency_cm-1": 181, "symmetry": "A1g", "allowed_in": "Raman", "gruneisen_parameter": 1.72, "slope_cm-1_per_GPa": 3.7, "kinetic_energy_and_motion": "Cu 97%"}, {"frequency_cm-1": 186, "symmetry": "Eu", "allowed_in": "infrared", "gruneisen_parameter": 1.56, "slope_cm-1_per_GPa": 3.5, "kinetic_energy_and_motion": "Al 80%"}, {"frequency_cm-1": 198, "symmetry": "A1u", "allowed_in": "neither Raman nor infrared", "gruneisen_parameter": 0.65, "slope_cm-1_per_GPa": 1.5, "kinetic_energy_and_motion": "Al 100%"}, {"frequency_cm-1": 199, "symmetry": "A2g", "allowed_in": "neither Raman nor infrared", "gruneisen_parameter": 0.65, "slope_cm-1_per_GPa": 1.5, "kinetic_energy_and_motion": "Al 100%"}, {"frequency_cm-1": 243, "symmetry": "Eu", "allowed_in": "infrared", "gruneisen_parameter": 1.46, "slope_cm-1_per_GPa": 4.2, "kinetic_energy_and_motion": "Al 98%"}, {"frequency_cm-1": 249, "symmetry": "Eg", "allowed_in": "Raman", "gruneisen_parameter": 1.6, "slope_cm-1_per_GPa": 4.8, "kinetic_energy_and_motion": "Al 91%"}, {"frequency_cm-1": 255, "symmetry": "A1g", "allowed_in": "Raman", "gruneisen_parameter": 1.65, "slope_cm-1_per_GPa": 5.0, "kinetic_energy_and_motion": "Al 99%"}, {"frequency_cm-1": 281, "symmetry": "A2u", "allowed_in": "infrared", "gruneisen_parameter": 1.79, "slope_cm-1_per_GPa": 6.0, "kinetic_energy_and_motion": "Al 65%, Cu 34%"}, {"frequency_cm-1": 307, "symmetry": "Eg", "allowed_in": "Raman", "gruneisen_parameter": 1.81, "slope_cm-1_per_GPa": 6.6, "kinetic_energy_and_motion": "Al 99%"}, {"frequency_cm-1": 307, "symmetry": "Eu", "allowed_in": "infrared", "gruneisen_parameter": 1.79, "slope_cm-1_per_GPa": 6.6, "kinetic_energy_and_motion": "Al 98%"}, {"frequency_cm-1": 416, "symmetry": "A2u", "allowed_in": "infrared", "gruneisen_parameter": 1.76, "slope_cm-1_per_GPa": 8.7, "kinetic_energy_and_motion": "Al 100%"}, {"frequency_cm-1": 422, "symmetry": "A1g", "allowed_in": "Raman", "gruneisen_parameter": 1.75, "slope_cm-1_per_GPa": 8.8, "kinetic_energy_and_motion": "Al 98%"}], "bulk_modulus_GPa": 84, "percent_change_of_axes_for_1_percent_of_volume": {"a": 0.36, "c": 0.28}}, "structure": {"cell": {"a": 5.416, "c": 25.123}, "sites": [["Yb", "3a", 0, 0, 0], ["Yb", "6c", 0, 0, 0.1441], ["Cu", "3b", 0, 0, 0.5], ["Cu", "6c", 0, 0, 0.3345], ["Al", "18h", 0.1663, 0.8337, 0.2534]], "relaxed_in": "r²SCAN", "starting_structure": "a calculated one from the Materials Project"}, "ground_state": {"method": "r²SCAN", "program": "dft", "energy_above_hull_meV_per_atom": 8, "magnetic_order": "none"}, "notes_on_the_results": {"notes": ["If it's really a metal, free electrons largely hide the infrared lines.", "A separate calculation of its harmonic spectrum, by frozen waves, found no imaginary mode at its own wavevectors.", "The remaining notes are on the crystal's structure and ground state.", "Spin–orbit coupling takes the ground state's density of states at the Fermi level from 0.67 to 1.18 per eV per atom. So large a change may come from a sharp peak, and is then unreliable."]}, "run_times": {"this_property": ["r²SCAN relaxation in a fixed cell, 5 runs (12 atoms, 500 k-points): from 16 s (2 steps) to 36 s (3 steps) on 16 vCPUs (Intel Xeon), summing to 1.8 min.", "r²SCAN DFPT Γ-point phonons with their ground state, 3 runs (12 atoms, 500 k-points): 67 to 72 min each on 16 vCPUs (Intel Xeon), summing to 3.4 h.", "Together these used 56 vCPU-hours."]}}